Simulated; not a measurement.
{"formula": "Sc3MoO6", "space_group": "R-3", "property": "infrared spectrum", "method": {"name": "r²SCAN+U (U = 2.7 eV on Mo), from the harmonic vibrations at Γ and the Born charges, with those charges from Berry phases, and with the electronic permittivity in HSE06", "program": "our DFT code", "known_error": "In our tests of r²SCAN on 200 measured infrared and Raman lines of 41 crystals, half of the frequencies were within 1.6% and nine in ten within 7%, soft ones worst, but no intensity was compared with a measurement; none of those tests was on a magnet."}, "notes": ["In our tests HSE06's electronic permittivity was 5% below the measured one in MnO, and 7 to 25% below PBEsol+U's in four oxides.", "By symmetry, the optical modes are 9Ag + 9Eg, seen in Raman spectra alone; and 10Au + 10Eu, seen in infrared spectra alone.", "Only a few kinds of bond are examined in naming a mode's motion, so it may also stretch others.", "The magnetic order has less symmetry than the atoms, and the modes are averaged over its domains, so any splitting that it causes is left out.", "The lines are at their harmonic, transverse frequencies. Stability away from Γ wasn't calculated. Intensities are areas, averaged over directions and for a mole of the formula as it's written. A relative one has the largest as 100, and is null where symmetry forbids the line. Brackets give the direction of the field that is absorbed. Only the main shares of the kinetic energy are given.", "The remaining notes are on the crystal's structure and ground state.", "In r²SCAN+U, our DFT code puts Mo₂O₃, of which our lists have no measured sample, 0.2 eV per Mo below a mixture of Mo and MoO₂, with the metal at its fitted energy. VASP, whose U acts on other orbitals, puts it 0.1 eV above. So the energy of a reaction in which trivalent Mo changes its valence is unsure by a few tenths of an eV per Mo, which can bear on the energy above the hull.", "The gap in r²SCAN+U may be too narrow, but a U on Mo or W can also open a gap in a crystal that is really a metal.", "r²SCAN+U can choose the wrong magnetic order, or give one to a crystal that really has none."], "structure": {"cell": {"a": 8.915, "c": 10.51}, "sites": [["Sc", "18f", 0.0404, 0.2658, 0.2083], ["Mo", "3a", 0, 0, 0], ["Mo", "3b", 0, 0, 0.5], ["O", "18f", 0.0213, 0.218, 0.4005], ["O", "18f", 0.0273, 0.1875, 0.8674]], "relaxed_in": "r²SCAN+U (U = 2.7 eV on Mo)", "starting_structure": "a calculated one from the Alexandria database"}, "values": {"infrared_active_lines": 20, "strongest_line_cm-1": 417, "its_intensity_km_per_mol": 1903, "total_intensity_km_per_mol": 9773, "highest_polar_longitudinal_frequency_cm-1": 724, "lines": [{"frequency_cm-1": 140, "symmetry": "Eu (⊥ c)", "relative_intensity": 0, "raman_active": false, "kinetic_energy": "Mo 42%, Sc 32%, O 26%"}, {"frequency_cm-1": 143, "symmetry": "Au (∥ c)", "relative_intensity": 0, "raman_active": false, "kinetic_energy": "Mo 59%, Sc 22%, O 20%"}, {"frequency_cm-1": 189, "symmetry": "Eu (⊥ c)", "relative_intensity": 2, "raman_active": false, "kinetic_energy": "Sc 44%, Mo 40%, O 16%"}, {"frequency_cm-1": 208, "symmetry": "Ag", "relative_intensity": null, "raman_active": true, "kinetic_energy": "Sc 89%"}, {"frequency_cm-1": 211, "symmetry": "Au (∥ c)", "relative_intensity": 0, "raman_active": false, "kinetic_energy": "Sc 79%"}, {"frequency_cm-1": 231, "symmetry": "Eg", "relative_intensity": null, "raman_active": true, "kinetic_energy": "Sc 87%"}, {"frequency_cm-1": 234, "symmetry": "Au (∥ c)", "relative_intensity": 5, "raman_active": false, "kinetic_energy": "Mo 47%, Sc 46%"}, {"frequency_cm-1": 249, "symmetry": "Ag", "relative_intensity": null, "raman_active": true, "kinetic_energy": "Sc 95%"}, {"frequency_cm-1": 261, "symmetry": "Eg", "relative_intensity": null, "raman_active": true, "kinetic_energy": "Sc 53%, O 47%"}, {"frequency_cm-1": 261, "symmetry": "Eu (⊥ c)", "relative_intensity": 19, "raman_active": false, "kinetic_energy": "Sc 42%, Mo 30%, O 28%"}, {"frequency_cm-1": 290, "symmetry": "Eu (⊥ c)", "relative_intensity": 30, "raman_active": false, "kinetic_energy": "O 54%, Sc 34%", "motion": "stretches Sc–O"}, {"frequency_cm-1": 301, "symmetry": "Ag", "relative_intensity": null, "raman_active": true, "kinetic_energy": "O 75%, Sc 25%", "motion": "stretches Sc–O"}, {"frequency_cm-1": 309, "symmetry": "Eg", "relative_intensity": null, "raman_active": true, "kinetic_energy": "O 72%, Sc 28%"}, {"frequency_cm-1": 324, "symmetry": "Eu (⊥ c)", "relative_intensity": 27, "raman_active": false, "kinetic_energy": "O 47%, Sc 41%"}, {"frequency_cm-1": 327, "symmetry": "Ag", "relative_intensity": null, "raman_active": true, "kinetic_energy": "Sc 56%, O 44%"}, {"frequency_cm-1": 327, "symmetry": "Au (∥ c)", "relative_intensity": 0, "raman_active": false, "kinetic_energy": "O 73%, Sc 17%"}, {"frequency_cm-1": 349, "symmetry": "Au (∥ c)", "relative_intensity": 2, "raman_active": false, "kinetic_energy": "O 82%, Sc 18%", "motion": "stretches Sc–O"}, {"frequency_cm-1": 353, "symmetry": "Eg", "relative_intensity": null, "raman_active": true, "kinetic_energy": "Sc 51%, O 49%"}, {"frequency_cm-1": 368, "symmetry": "Ag", "relative_intensity": null, "raman_active": true, "kinetic_energy": "O 92%", "motion": "stretches Sc–O"}, {"frequency_cm-1": 372, "symmetry": "Eu (⊥ c)", "relative_intensity": 63, "raman_active": false, "kinetic_energy": "O 61%, Sc 32%"}, {"frequency_cm-1": 383, "symmetry": "Au (∥ c)", "relative_intensity": 8, "raman_active": false, "kinetic_energy": "O 69%, Mo 23%", "motion": "stretches Sc–O"}, {"frequency_cm-1": 383, "symmetry": "Eg", "relative_intensity": null, "raman_active": true, "kinetic_energy": "Sc 51%, O 49%"}, {"frequency_cm-1": 394, "symmetry": "Au (∥ c)", "relative_intensity": 63, "raman_active": false, "kinetic_energy": "O 54%, Sc 45%", "motion": "stretches Sc–O"}, {"frequency_cm-1": 412, "symmetry": "Eg", "relative_intensity": null, "raman_active": true, "kinetic_energy": "O 80%, Sc 20%"}, {"frequency_cm-1": 412, "symmetry": "Ag", "relative_intensity": null, "raman_active": true, "kinetic_energy": "O 80%, Sc 20%", "motion": "stretches Sc–O"}, {"frequency_cm-1": 417, "symmetry": "Eu (⊥ c)", "relative_intensity": 100, "raman_active": false, "kinetic_energy": "O 73%"}, {"frequency_cm-1": 445, "symmetry": "Eu (⊥ c)", "relative_intensity": 47, "raman_active": false, "kinetic_energy": "O 83%", "motion": "stretches Sc–O"}, {"frequency_cm-1": 451, "symmetry": "Ag", "relative_intensity": null, "raman_active": true, "kinetic_energy": "O 97%", "motion": "stretches Sc–O"}, {"frequency_cm-1": 461, "symmetry": "Au (∥ c)", "relative_intensity": 70, "raman_active": false, "kinetic_energy": "O 76%", "motion": "stretches Mo–O and Sc–O"}, {"frequency_cm-1": 501, "symmetry": "Eg", "relative_intensity": null, "raman_active": true, "kinetic_energy": "O 93%", "motion": "stretches Sc–O"}, {"frequency_cm-1": 513, "symmetry": "Au (∥ c)", "relative_intensity": 11, "raman_active": false, "kinetic_energy": "O 82%"}, {"frequency_cm-1": 515, "symmetry": "Eu (⊥ c)", "relative_intensity": 37, "raman_active": false, "kinetic_energy": "O 91%", "motion": "stretches Mo–O and Sc–O"}, {"frequency_cm-1": 570, "symmetry": "Eg", "relative_intensity": null, "raman_active": true, "kinetic_energy": "O 99%"}, {"frequency_cm-1": 579, "symmetry": "Au (∥ c)", "relative_intensity": 14, "raman_active": false, "kinetic_energy": "O 96%", "motion": "stretches Sc–O and Mo–O"}, {"frequency_cm-1": 617, "symmetry": "Eu (⊥ c)", "relative_intensity": 14, "raman_active": false, "kinetic_energy": "O 93%", "motion": "stretches Sc–O"}, {"frequency_cm-1": 636, "symmetry": "Eg", "relative_intensity": null, "raman_active": true, "kinetic_energy": "O 97%", "motion": "stretches Sc–O and Mo–O"}, {"frequency_cm-1": 639, "symmetry": "Ag", "relative_intensity": null, "raman_active": true, "kinetic_energy": "O 96%", "motion": "stretches Mo–O and Sc–O"}, {"frequency_cm-1": 683, "symmetry": "Ag", "relative_intensity": null, "raman_active": true, "kinetic_energy": "O 98%", "motion": "stretches Mo–O and Sc–O"}]}, "ground_state": {"method": "r²SCAN+U", "program": "our DFT code", "energy_above_hull_meV_per_atom": 18, "magnetic_order": "antiferromagnetic"}, "notes_on_the_results": {"notes": ["The Born charges, as means over directions and each element's atoms, are 3.81 for Sc, 2.96 for Mo and −2.40 for O. A line's dipole needn't follow from the mean Born charges, since their principal values run from 2.20 to 3.98 for Mo and from −3.18 to −1.67 for O."]}, "run_times": {"this_property": ["Our DFT code, r²SCAN+U finite-difference Γ-point phonons with their ground state (40 atoms, 3×3×3 k-mesh, spin-polarised): 65 min on 16 vCPUs (AMD EPYC).", "Our DFT code, r²SCAN+U single point with Berry-phase polarisation, 41 runs (40 atoms, 3×3×3 k-mesh, spin-polarised): 85 s to 4.3 min each on 16 vCPUs (AMD EPYC), summing to 2.1 h.", "Our DFT code, HSE06 single point (40 atoms, 9 k-points, spin-polarised): 70 s on 16 vCPUs (AMD EPYC).", "Our DFT code, HSE06 DFPT permittivity and Born charges with their ground state (40 atoms, 9 k-points, spin-polarised): 15 min on 32 vCPUs (AMD EPYC).", "Together these used 60 vCPU-hours."]}}